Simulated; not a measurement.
{"property": "capture of carriers at a defect's level", "host": "monoclinic HfO₂", "formula": "HfO2", "space_group": "P2_1/c", "defect": "Ca on a site of Hf next to F on a site of O", "symbol": "Ca_Hf–F_O", "level": "(+1/0)", "lies_on": "site 2 of O's 2 kinds (3 Hf at a mean 2.08 Å in the crystal)", "method": "Every value is calculated by DFT, and not measured, in our plane-wave PAW DFT code. Each is under its method's name: the screened hybrid HSE06; DD-r²SCAN, which is r²SCAN with a share of 1/ε∞ = 0.22 of unscreened exact exchange; the middle-range hybrid HISS; or plain r²SCAN, whose gap is too narrow. The cell has 144 sites, on r²SCAN's lattice, with one mean-value k-point and smooth cutoffs centred on 510 eV (HSE06 and HISS) and 570 eV (DD-r²SCAN and r²SCAN). Each charge's start came from a search of many sites, shapes and spins in r²SCAN and HSE06, on an earlier build. HSE06 relaxed those starts. To find two states that a downhill path joins, one charge's structure is then given the other charge and relaxed. Each method relaxed both states at those spins, and followed each along the line through the minima, with closed shells kept unpolarised. Lower electronic states were searched for at both minima's structures, and not at the other points. The points take a looser SCF tolerance than the default, which moved a test's energy by under 0.2 meV. Where the carrier leaves its orbital on the defect, the difference of the two curves is extended as a straight line. Levels have Kumagai and Oba's correction (Phys. Rev. B 89, 195205), and count from that method's own band edges. The ions beyond the cell are added, as a second vibration that a point charge displaces, to the relaxation energies, Huang–Rhys factors, light, barriers and cross-sections. Cross-sections follow Alkauskas, Yan and Van de Walle (Phys. Rev. B 90, 075202), on each method's anharmonic curves. All take HSE06's electron–phonon coupling with the bands within 26 meV of the edge, uncorrected for the cell's charge, and a point charge's Sommerfeld factor at HSE06's harmonic mean mass. That analysis is by our own code. There is no spin–orbit coupling, dispersion term, vibrational entropy or narrowing of the gap by vibrations.", "lab_check": {"result": "This kind missed most of the marks that were set before it was compared with measurements. Only its levels passed. The figures are HSE06's, mostly for Si, Ge and GaN, and no gate oxide or silicon nitride was checked.", "levels": "Passed in HSE06 and DD-r²SCAN, and missed in the other two. 55 of 57 were found, and missed by 0.13 eV on average (10% of the gap), and by up to 0.67. DD-r²SCAN's missed by 0.13, HISS's by 0.18 and r²SCAN's by 0.28. Differences within a host missed by 0.14 eV, which is 90% of their mean size, though those over 0.2 eV had the right sign in 93% of pairs. The only three in oxides (Ga₂O₃ and ZnO) were all about 0.4 eV too shallow (34 to 71% of their depth). HSE06's gaps of GaN and AlN are 8% too narrow, and the other hybrids' 5 to 16% too wide. Oxides' gaps may be further off.", "relaxation_energies": "Missed. 20 were too large by 0.17 eV on average (53% of the measured mean), as an offset and not a factor, and the other hybrids' were larger still. In GaN about 0.07 eV of that comes from how the measured ones are defined. Changes within a host were good to 28%, and those over 0.1 eV had the right sign in 96% of pairs. Ten phonon energies were 37% too low, largely as they leave out the ions beyond the cell.", "light": "Missed. All 16 energies were too low, by 0.45 eV on average (17%; DD-r²SCAN's missed by 12% and HISS's by 11%) and by up to 1.3 in ZnO, though changes over 0.2 eV within a host all had the right sign. Ten widths in GaN were within 11% on average, but their order was unreliable.", "cross_sections": "Missed badly. 30 of 44 got a value. The 16 that release under three times their relaxation energy were off by a median factor of 10, and by up to 10⁵. The other 14 were off by a median factor of about 6,000, and by up to 10¹⁰ or more, nearly all too low, as were all 7 at attractive centres.", "barriers": "Missed. The cross-sections' own had a value for only 11, which missed by 0.02 eV on average, or as much as their size. Of the 16 classical barriers on the curves, 8 were under 0.1 eV, and the rest were 0.12 to 2.3 eV. So a high barrier or a small cross-section here doesn't show that the real capture is slow."}, "known_error": "A random sample, of 69 levels of 25 defects, was repeated in HSE06 in a cell about twice as large, at one k-point. In gaps over 2 eV the levels moved by 0.3% of the gap on average, the relaxation energies by 1.5% of their mean and the barriers by 5% of theirs. In narrower gaps those were 1.3%, 7% and 27%, the last mostly in a few cases. Cross-sections typically moved under twofold, but at worst by over 10⁵ (in Ge). By the later, fuller set of those repeats, about one in nine distances between the minima, and one in seven Huang–Rhys factors, moved by 10% or more. Searching 26 crossings in all coordinates changed their barriers by about 20% of their mean, and lowered 5 by over 0.1 eV. In a small cell, VASP's HSE06 repeated 172 sums of the two relaxation energies to 0.3% of their mean in the wider gaps, and to 0.5% in the narrower. In one more it ended in another electronic state, and was 55% higher. A barrier that rests on an extended curve is rough. Searching 61 defects again, with three times the random moves, found a lower state at 7 of their 183 stable charges (4%).", "definitions": "Q is the mass-weighted distance along the straight line from the higher charge's minimum (x = 0) to the lower's (x = 1). A charge's relaxation energy is its energy at the other's structure above its own minimum. Its phonon energy is from the cell's curvature along Q about that minimum, and its Huang–Rhys factor counts the phonons in its relaxation. A barrier on the curves is the least classical energy at which the two states meet, with the carrier at its band's edge. Tunnelling or a crossing off the line can make a real activation energy far lower, and a repulsive centre's field adds to it. Marcus's is (released − λ)²/4λ, for the mean relaxation energy λ, where the two are within twofold. A capture is inverted if it releases more than the final charge's relaxation energy. Light's energies are vertical ones, between the level and that band's edge. They're given where they lie in the gap and both charges keep the carrier on the defect, and don't show that it glows. A width is at half height, for a Gaussian. It takes one vibration along the line for all those in the cell, and so is narrower than they would give wherever soft and stiff ones both take part. A cross-section is for direct capture by many phonons alone, into one final structure, and is the coefficient over √(3kT/m), with the density-of-states mass. It leaves out capture through excited or hydrogen-like states, other vibrations, Auger capture and light, so a real one can be far larger. The carrier is taken to be in its band, though many oxides trap holes by themselves. A host's atom between the sites, with an empty site beside it, has sometimes just swung aside by about 1 Å, with its bonds whole. A small v is a vacancy.", "notes_with_values_in_HSE06_unless_they_name_another_method": ["In this host HSE06 traps a hole with no defect, about 0.11 eV from its band's edge. So a defect binds one only by as much as its level is deeper than that.", "Some of these results are doubtful; see the notes after them."], "band_gap_eV": {"HSE06": 5.72, "DD-r²SCAN": 6.58, "HISS": 6.58, "r²SCAN": 4.59}, "level_above_valence_band_eV": {"HSE06": 0.81, "DD-r²SCAN": 1.06, "HISS": 1.35, "r²SCAN": -0.23}, "distance_between_the_minima_u½Å": {"HSE06": 5.12, "DD-r²SCAN": 5.12, "HISS": 5.35, "r²SCAN": 4.97}, "longest_move_of_an_atom_Å": {"HSE06": 0.64, "DD-r²SCAN": 0.65, "HISS": 0.71, "r²SCAN": 0.57}, "part_of_each_relaxation_energy_from_ions_beyond_the_cell_eV": 0.28, "states": [{"charge": 1, "net_spin_μB": 0, "structure_in_HSE06": "One Ca lies on a 7-fold site of Hf, with 1 F at 2.21 Å and 5 O at 2.22 to 2.35 Å. One F lies on a 3-fold site of O, with 2 Hf at 2.10 to 2.25 Å, 1 Ca at 2.21 Å and 3 O at 2.49 to 2.72 Å. Those two atoms are 2.21 Å apart. Of the host's other atoms, these have drawn together: O–O from 2.53 to 1.47 Å and O–Hf from 3.57 to 2.87 Å.", "relaxation_is_a_rough_one_from_an_extended_curve_in": "HSE06, DD-r²SCAN, HISS and r²SCAN", "relaxation_energy_eV": {"HSE06": 2.13, "DD-r²SCAN": 2.3, "HISS": 3.0, "r²SCAN": 1.4}, "phonon_energy_meV": {"HSE06": 44, "DD-r²SCAN": 45, "HISS": 47, "r²SCAN": 42}, "Huang_Rhys_factor": {"HSE06": 45.0, "DD-r²SCAN": 49.0, "HISS": 61.0, "r²SCAN": 30.0}}, {"charge": 0, "net_spin_μB": 1, "structure_in_HSE06": "One Ca lies on a 7-fold site of Hf, with 1 F at 2.22 Å and 6 O at 2.24 to 2.38 Å. One F lies on a 3-fold site of O, with 2 Hf at 2.09 to 2.23 Å, 1 Ca at 2.22 Å and 2 O at 2.48 to 2.61 Å. Those two atoms are 2.22 Å apart.", "relaxation_is_a_rough_one_from_an_extended_curve_in": "HSE06", "relaxation_energy_eV": {"HSE06": 4.48, "DD-r²SCAN": 4.59, "HISS": 4.93, "r²SCAN": 4.07}, "phonon_energy_meV": {"HSE06": 31, "DD-r²SCAN": 31, "HISS": 31, "r²SCAN": 27}, "Huang_Rhys_factor": {"HSE06": 140.0, "DD-r²SCAN": 140.0, "HISS": 150.0, "r²SCAN": 150.0}}], "electron_capture": {"reaction": "Ca_Hf–F_O(+1) + e⁻ → Ca_Hf–F_O(0)", "centre": "attractive", "energy_released_eV": {"HSE06": 4.91, "DD-r²SCAN": 5.52, "HISS": 5.23, "r²SCAN": 4.81}, "barrier_rests_on_an_extended_curve_in": "HSE06, DD-r²SCAN, HISS and r²SCAN", "barrier_on_the_curves_eV": {"HSE06": 0.01, "DD-r²SCAN": 0.06, "HISS": 0.01, "r²SCAN": 0.04}, "Marcus's_barrier_eV": {"DD-r²SCAN": 0.31, "HISS": 0.1}, "emitted_light_eV": {"DD-r²SCAN": 0.93, "HISS": 0.3, "r²SCAN": 0.74}, "no_cross_section": "No usable electron–phonon coupling was obtained."}, "hole_capture": {"reaction": "Ca_Hf–F_O(0) + h⁺ → Ca_Hf–F_O(+1)", "centre": "neutral", "energy_released_eV": {"HSE06": 0.81, "DD-r²SCAN": 1.06, "HISS": 1.35, "r²SCAN": -0.23}, "Marcus's_barrier_eV": {"DD-r²SCAN": 0.41, "HISS": 0.43}, "absorbed_light_that_frees_the_carrier_eV": {"DD-r²SCAN": 5.65, "HISS": 6.28, "r²SCAN": 3.85}, "no_cross_section": "No usable electron–phonon coupling was obtained."}, "agreement_between_methods": {"the_level_lies": {"in the gap's lower half": "HSE06, DD-r²SCAN and HISS", "outside the gap": "r²SCAN"}, "the_lower_barrier_on_the_curves_is": {"the electron's": "HSE06, DD-r²SCAN, HISS and r²SCAN"}, "the_electron's_capture_is": {"inverted": "HSE06, DD-r²SCAN, HISS and r²SCAN"}, "the_hole's_capture_is": {"not inverted": "HSE06, DD-r²SCAN, HISS and r²SCAN"}, "range_of_λ_among_the_hybrids_as_percent_of_its_mean": 19}, "atoms_in_HSE06": {"orbital_that_takes_the_carrier": "By Löwdin's projections at x = 0.5 and one k-point, which can make like atoms differ, it has 44% on O8 (mostly p) and 41% on O9 (mostly p), and 7% on the half of the atoms that is furthest from the defect.", "bonds_and_near_distances_that_change_most_Å_from_+1_to_0": ["O8–O9 1.466 → 2.132", "O8–Ca1 2.982 → 2.341", "O8–Hf5 2.868 → 3.193", "Hf4–O9 2.656 → 2.337", "Hf6–O9 2.347 → 2.220", "O10–Hf4 2.009 → 2.123"], "columns": "atom | place at x = 0, in Å from the defect's middle | move to x = 1, in Å | moments at x = 0 and 1, in μB | Bader charges likewise", "nearest_atoms": ["Ca1 | -0.67 -0.79 0.37 | 0.02 0.00 0.02 | 0.00 0.03 | 1.62 1.61", "F1 | 0.67 0.79 -0.37 | -0.05 0.08 0.03 | 0.00 0.00 | -0.81 -0.81", "Hf1 | 2.38 1.97 -0.05 | 0.00 0.00 -0.01 | 0.00 0.00 | 2.78 2.78", "O1 | -1.36 -2.27 -1.14 | 0.01 0.00 0.00 | 0.00 0.00 | -1.40 -1.40", "Hf2 | -0.23 1.50 -2.31 | -0.01 0.00 0.00 | 0.00 0.00 | 2.79 2.78", "O2 | 0.17 0.01 2.31 | 0.00 -0.01 0.06 | 0.00 0.01 | -1.35 -1.35", "O3 | -1.79 -2.34 1.61 | -0.02 0.00 0.00 | 0.00 0.00 | -1.40 -1.40", "O4 | -2.28 0.48 1.43 | -0.01 0.00 0.01 | 0.00 0.00 | -1.40 -1.41", "O5 | -1.74 0.42 -1.33 | -0.01 0.00 0.00 | 0.00 0.00 | -1.40 -1.40", "O6 | 1.53 2.56 -1.92 | 0.00 -0.01 -0.01 | 0.00 0.00 | -1.36 -1.37", "O7 | 0.98 -0.02 -2.95 | -0.01 -0.02 0.02 | 0.00 0.00 | -1.36 -1.36", "O8 | 2.02 -1.96 0.93 | -0.55 0.21 -0.26 | 0.00 0.58 | -0.74 -0.99", "Hf3 | 1.77 -0.99 2.79 | 0.04 -0.07 -0.13 | 0.00 0.00 | 2.74 2.75", "Hf4 | 2.30 -3.57 -0.34 | 0.02 0.16 0.17 | 0.00 0.00 | 2.75 2.77", "Hf5 | 4.49 -0.64 0.32 | -0.03 -0.04 0.03 | 0.00 0.00 | 2.77 2.77", "O9 | 3.31 -2.07 1.61 | 0.04 -0.14 -0.05 | 0.00 0.33 | -0.76 -1.21", "O10 | 3.41 -4.91 -1.34 | -0.04 0.05 0.04 | 0.00 0.00 | -1.40 -1.41", "Hf6 | 4.06 -3.78 3.03 | -0.01 0.04 -0.03 | 0.00 0.02 | 2.77 2.77"]}, "curves_in_HSE06": {"columns": "x | Q in u½Å | the cell's energy in eV above its own minimum, of Ca_Hf–F_O(+1) | of Ca_Hf–F_O(0). Brackets mark a point that the curve leaves out, as one charge's electrons are changing their state there or before it, and a dash one that wasn't obtained.", "points": ["-0.51 | -2.60 | 2.653 | –", "-0.40 | -2.04 | 1.446 | –", "-0.28 | -1.45 | 0.638 | –", "-0.17 | -0.89 | 0.215 | (5.119)", "0.00 | 0.00 | 0.000 | (4.180)", "0.17 | 0.85 | 0.140 | 2.785", "0.33 | 1.71 | 0.474 | 1.664", "0.50 | 2.56 | 0.895 | 0.875", "0.67 | 3.41 | 1.299 | 0.367", "0.83 | 4.27 | 1.569 | 0.088", "1.00 | 5.12 | (1.690) | 0.000", "1.21 | 6.19 | (1.742) | 0.128", "1.46 | 7.45 | (1.898) | 0.565", "1.74 | 8.91 | – | 1.627", "1.89 | 9.68 | – | 2.644"]}, "host_crystal": {"primitive_cell_Å": ["5.1136 0.0000 -0.0068", "0.0000 5.1816 0.0000", "-0.8647 0.0000 5.2237"], "supercell_matrix": [[-1, 2, -1], [1, 2, 1], [2, -1, -1]], "nearest_image_Å": 12.4, "means_over_directions_in_r²SCAN": {"optical_permittivity": 4.55, "static_permittivity": 17.6, "mean_longitudinal_optical_phonon_meV": 83}, "masses_of_one_band_and_valley_in_HSE06": {"electron": {"density_of_states": 1.6, "harmonic_mean": 1.3}, "hole": {"density_of_states": 3.1, "harmonic_mean": 2.7}}}, "notes_on_the_results": {"notes_with_values_in_HSE06_unless_they_name_another_method": ["This Ca_Hf–F_O(+1) lies 0.41 eV above the lowest that was found at that charge, and so is metastable. The level between the two charges' lowest states is at 1.21 eV from the valence band's edge.", "Ca_Hf–F_O(0) is never the lowest charge (a negative U), by at least 0.25 eV: +1 and -1 are equal at 0.96 eV from the valence band's edge.", "In HSE06, DD-r²SCAN and HISS an atom moves by over 0.6 Å, so one straight vibration describes the change only roughly.", "In r²SCAN the level lies outside the gap, so one of the two charges would give up its carrier to a band."]}, "run_times": ["HSE06 relaxation and search for lower electronic states in our DFT code, 4 runs (144 atoms): 33 to 70 s each on one H100.", "HSE06 in our DFT code: both charges' relaxations, the points of both curves, and the searches for lower electronic states (144 atoms): 280 s on one H100.", "HSE06 relaxation of the perfect supercell, and band edges in the primitive cell, in our DFT code (144 atoms): 19 s on one H200.", "HSE06 electron–phonon couplings with the band edges in our DFT code (144 atoms): 65 s on one H100.", "DD-r²SCAN in our DFT code: both charges' relaxations, the points of both curves, and the searches for lower electronic states (144 atoms): 399 s on one H100.", "DD-r²SCAN relaxation of the perfect supercell, and band edges in the primitive cell, in our DFT code (144 atoms): 26 s on one H200.", "HISS in our DFT code: both charges' relaxations, the points of both curves, and the searches for lower electronic states (144 atoms): 355 s on one H100.", "HISS relaxation of the perfect supercell, and band edges in the primitive cell, in our DFT code (144 atoms): 49 s on one H200.", "r²SCAN in our DFT code: both charges' relaxations, the points of both curves, and the searches for lower electronic states (144 atoms): 1,399 s on 32 vCPUs (Intel Xeon 6975P-C).", "r²SCAN relaxation of the perfect supercell, and band edges in the primitive cell, in our DFT code (144 atoms): 21 s on 32 vCPUs (AMD EPYC)."]}